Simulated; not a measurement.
{"formula": "Cs3NaPb2F9", "space_group": "P-3m1", "property": "orbital make-up of the electronic states", "method": {"name": "r²SCAN, with Löwdin's projections of the states", "program": "our DFT code", "known_error": "In our tests on 61 crystals, our DFT code and VASP agreed within 0.05 eV on a centre and 1 point on a share nine times in ten, but another choice of orbitals often changes a share by 10 to 60% of itself, and typically moves a centre by 0.1 eV, or by 0.3 for an early metal's d and 0.7 for a metal's p."}, "notes": ["Our DFT code projects the states on free atoms' orbitals, made orthogonal by Löwdin's method, and our own script averages over energy, so counts and shares are approximate.", "A shell's centre is the mean energy of the middle 80% of its filled states, over all its element's atoms, and its marks are the means around their 10% and 90% points. Its count includes its share of the bonds, so a formally empty shell has one too.", "What a shell has below the lowest energy that is counted, as in the 2s bands of N, O and F, is left out, so its count can be short.", "Energies are from the Fermi level, and states are counted down to −12 eV, or −17 for Cs 5p and Pb 6s. A shell may have gaps between its marks, so its centre is a mean and needn't be a level. Weight in a distant band can pull a mark far out, and the centre too.", "Densities of states are of both spins, and are converged to about 5%, except beside narrow peaks and in dips. Those at the Fermi level are averaged over about 0.1 eV, so beside a steep edge they take in its tail.", "The empty d shell of Cs isn't projected on, though those of Ca, Sr and Ba are. So the other atoms' figures take in part of that weight, and can read up to about a fifth higher than they would beside one of those three.", "The rest of the states lies in shells that aren't named, such as most elements' outer s, or in no orbital, as between the atoms. Most metals' empty p shells aren't projected on, so their neighbours' counts and shares take in part of that weight.", "These states are calculated without spin–orbit coupling, which would split Cs 5p and Pb 6p."], "caution": "The crystal's structure or ground state is in some doubt; see the notes after the results.", "values": {"filled_shells": {"Cs 5p": {"electrons_per_atom": 5.9, "centre_eV": -7.16, "lower_mark_eV": -7.4, "upper_mark_eV": -6.4}, "Pb 6s": {"electrons_per_atom": 1.6, "centre_eV": -5.52, "lower_mark_eV": -8.2, "upper_mark_eV": -0.3}, "Pb 6p": {"electrons_per_atom": 0.7, "centre_eV": -4.66, "lower_mark_eV": -6.8, "upper_mark_eV": -3.0}, "F 2p": {"electrons_per_atom": 5.7, "centre_eV": -3.44, "lower_mark_eV": -5.0, "upper_mark_eV": -2.8}}, "states_at_the_fermi_level_per_eV_per_atom": 0.23, "mean_states_per_eV_per_atom_in_ranges_from_the_fermi_level": {"−1.5 to 0 eV": 0.13, "−0.3 to 0 eV": 0.21, "0 to 0.3 eV": 0.2, "0 to 1.5 eV": 0.044}, "shares_at_the_fermi_level_percent": {"F 2p": 55, "Pb 6s": 40, "Pb 6p": 1, "the rest": 3}, "states_at_the_fermi_level_per_eV_per_atom_of_its_element": {"Pb 6s": 0.71, "Pb 6p": 0.023, "F 2p": 0.22}}, "structure": {"cell": {"a": 6.552, "c": 8.079}, "sites": [["Cs", "1a", 0, 0, 0], ["Cs", "2d", "1/3", "2/3", 0.3451], ["Na", "1b", 0, 0, 0.5], ["Pb", "2d", "1/3", "2/3", 0.8228], ["F", "3e", 0.5, 0, 0], ["F", "6i", 0.1684, 0.8316, 0.6637]], "relaxed_in": "r²SCAN", "starting_structure": "a calculated one from the Alexandria database"}, "ground_state": {"method": "r²SCAN", "program": "our DFT code", "energy_above_hull_meV_per_atom": 27, "magnetic_order": "none"}, "notes_on_the_results": {"notes": ["Within 1.5 eV of the Fermi level the density of states, per eV and atom and averaged over about 0.1 eV, is highest (0.26) at −0.10 eV. It stays above half of that from −0.23 to +0.28 eV. Within 1.5 eV of the Fermi level it is lowest (0.000) at the upper end of that range.", "The remaining notes are on the crystal's structure and ground state.", "The ground state's Fermi level lies about 0.4 eV below a gap of about 4.3 eV, with 1 hole between them for every 15 atoms.", "In our runs, under 1% of the halogen-rich crystals that began from a measured structure were metals without moments. So the real crystal may distort, split its valences or take moments, and have a gap, though HSE06 seldom opened one in such a metal's own structure."]}, "run_times": {"this_property": ["Our DFT code, r²SCAN single point with density of states (15 atoms, 180 k-points, 1,152-point k-mesh for the density of states): 12 s on 16 vCPUs (AMD EPYC)."]}}